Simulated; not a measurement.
{"formula": "Sr2BiFeO5", "space_group": "Cmc2_1", "property": "orbital make-up of the electronic states", "method": {"name": "r²SCAN+U (U = 2.5 eV on Fe), with Löwdin's projections of the states", "program": "our DFT code", "known_error": "In our tests on eleven compounds of Cr to Ni, VASP's U, which acts on other orbitals than our DFT code's, gave the d states 1 to 9 points more of the valence edge, in one made the lowest empty state another band's, and moved the d states' centre up by up to 0.4 eV and the anion's p down by up to 0.6 in the five where those were compared, while another choice of orbitals often changes a share by 10 to 60% of itself."}, "notes": ["Our DFT code projects the states on free atoms' orbitals, made orthogonal by Löwdin's method, and our own script averages over energy, so counts and shares are approximate.", "A shell's centre is the mean energy of the middle 80% of its filled states, over all its element's atoms, and its marks are the means around their 10% and 90% points. Its count includes its share of the bonds, so a formally empty shell has one too.", "What a shell has below the lowest energy that is counted, as in the 2s bands of N, O and F, is left out, so its count can be short.", "Energies are from the valence-band top, and states are counted down to −12 eV, or −17 for Bi 6s. A shell may have gaps between its marks, so its centre is a mean and needn't be a level. Weight in a distant band can pull a mark far out, and the centre too.", "The U lowers the filled states of the shell that it acts on and raises the empty ones, so these figures depend on its size.", "The shares of the highest filled and the lowest empty state are means over any states that are degenerate with them. Those within 0.3 eV can differ, since a flatter band nearby can outweigh that state.", "The rest of the states lies in shells that aren't named, such as most elements' outer s, or in no orbital, as between the atoms. Most metals' empty p shells aren't projected on, so their neighbours' counts and shares take in part of that weight.", "The empty d shell of Sr is projected on for the shares, and not for the counts.", "The d shell of Sr is wide enough to take in part of the neighbours' states, so its weight in the filled states can be too high.", "These states are calculated without spin–orbit coupling, which would split Bi 6p.", "The remaining notes are on the crystal's structure and ground state.", "In our tests on oxides, the gap in r²SCAN with a U missed measured ones by 0.5 eV on average, and was about as often too wide as too narrow.", "r²SCAN+U can choose the wrong magnetic order, or give one to a crystal that really has none."], "structure": {"cell": {"a": 3.505, "b": 13.879, "c": 11.608}, "sites": [["Sr", "4a", 0, 0.0863, 0], ["Sr", "4a", 0, 0.1598, 0.3062], ["Bi", "4a", 0, 0.1955, 0.5839], ["Fe", "4a", 0, 0.4617, 0.243], ["O", "4a", 0, 0.0051, 0.6862], ["O", "4a", 0, 0.2621, 0.9541], ["O", "4a", 0, 0.3266, 0.2209], ["O", "4a", 0, 0.3377, 0.6413], ["O", "4a", 0, 0.4918, 0.8919]], "relaxed_in": "r²SCAN+U (U = 2.5 eV on Fe)", "starting_structure": "a calculated one from the Alexandria database"}, "values": {"filled_shells": {"Bi 6s": {"electrons_per_atom": 1.7, "centre_eV": -8.38, "lower_mark_eV": -9.5, "upper_mark_eV": -0.6}, "Bi 6p": {"electrons_per_atom": 1.5, "centre_eV": -3.42, "lower_mark_eV": -4.5, "upper_mark_eV": -1.4}, "Fe 3d": {"electrons_per_atom": 5.8, "centre_eV": -5.32, "lower_mark_eV": -6.4, "upper_mark_eV": -1.5}, "O 2p": {"electrons_per_atom": 5.2, "centre_eV": -2.24, "lower_mark_eV": -4.5, "upper_mark_eV": -0.8}}, "shares_within_0.3_eV_of_the_valence_band_top_percent": {"O 2p": 75, "Bi 6s": 11, "Bi 6p": 4, "Fe 3d": 4, "Sr 4d": 3, "the rest": 3}, "shares_within_0.3_eV_of_the_conduction_band_bottom_percent": {"Fe 3d": 79, "O 2p": 11, "Sr 4d": 3, "Bi 6p": 3, "the rest": 4}, "shares_of_the_highest_filled_state_percent": {"O 2p": 76, "Bi 6s": 12, "Bi 6p": 5, "Fe 3d": 2, "Sr 4d": 1, "the rest": 3}, "shares_of_the_lowest_empty_state_percent": {"Fe 3d": 72, "O 2p": 8, "Bi 6p": 8, "Sr 4d": 2, "the rest": 9}}, "ground_state": {"method": "r²SCAN+U", "program": "our DFT code", "energy_above_hull_meV_per_atom": 78, "magnetic_order": "antiferromagnetic"}, "run_times": {"this_property": ["Our DFT code, r²SCAN+U single point with density of states, 2 runs (36 atoms, 48 k-points, 320-point k-mesh for the density of states, spin-polarised): 6.2 to 6.6 min each on 16 vCPUs (AMD EPYC).", "Of these, the runs added for the analysis of the shells (methods run: r²SCAN+U) used 99 vCPU-minutes.", "Of these, the runs added for the analysis of the band edges (methods run: r²SCAN+U) used 1.8 vCPU-hours.", "A calculation may also rest on runs that weren't added for it."]}}